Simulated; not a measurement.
{"formula": "LiOsCl6", "space_group": "C2/m", "property": "refractive index and optical absorption", "method": {"name": "r²SCAN+rVV10 by independent particles, moved to HSE06's gap, without excitons, local fields, phonons or spin–orbit coupling", "program": "dft", "known_error": "We have no test on magnets, and in our tests on 54 other crystals with direct gaps over 1.2 eV, it missed the refractive index measured below the gap by 3% on average."}, "notes": ["The shift exceeds the gap that it corrects, so the strength of the absorption near the edge is uncertain. Where that absorption is strong, the index is uncertain too, even at long wavelengths. In a magnet one shift for all transitions is crude, and those within an ion's own shell, which colour many such crystals, are missing. Its magnetic order, with its orbitals, has less symmetry than the given structure, and so adds to any difference between polarisations. Domains, or warmth, would average that part out. Local fields would lower the index and the absorption most for light polarised perpendicular to its layers. In our tests on four layered semiconductors, that index less the one within the layers was 0.2 to 0.6 too high, so a large birefringence may be half the real one, and a small one many times too small or of the wrong sign. If p, d or f levels of Os form a band edge, spin–orbit coupling mixes them, which can brighten a weak or forbidden transition, though not one that parity forbids, and can shrink the spread between polarisations.", "Spin–orbit coupling, which is left out, may change the gap and this spectrum.", "The onsets share the error of HSE06's gap. In our one test on a magnet of a 4d or 5d metal HSE06's gap was about 2 eV wider than the measured one, and in 44 magnetic insulators of 3d metals it missed by 0.7 eV on average.", "The remaining notes are on the crystal's structure and ground state.", "Without a U, the gap in r²SCAN+rVV10 of a compound with moments on an open d shell can be several times too narrow.", "The magnetic orders were compared without spin–orbit coupling, which is strong on Os, and can change which is lowest.", "r²SCAN+rVV10 can choose the wrong magnetic order, or give one to a crystal that really has none."], "caution": "The crystal's structure or ground state is in some doubt; see the notes after the results.", "structure": {"cell": {"a": 6.132, "b": 10.505, "c": 6.065, "beta": 110.63}, "sites": [["Li", "2a", 0, 0, 0], ["Os", "2d", 0, 0.5, 0.5], ["Cl", "4i", 0.269, 0, 0.725], ["Cl", "8j", 0.2328, 0.3444, 0.7404]], "relaxed_in": "r²SCAN+rVV10", "starting_structure": "a calculated one from the Alexandria database"}, "values": {"refractive_index_at_long_wavelengths": 2.26, "electronic_permittivity": 5.11, "refractive_index_at_589_nm": 2.9, "refractive_index_at_589_nm_by_polarisation": {"at 57° from a": 2.63, "at 27° from b": 2.82, "at 35° from a": 3.21}, "birefringence_at_long_wavelengths": 0.169, "birefringence_at_589_nm": 0.583, "abbe_number": null, "onset_of_direct_absorption_at_1_per_μm_eV": 2.01, "onset_above_band_gap_eV": 0.18, "onset_of_direct_absorption_at_10_per_μm_eV": 2.24, "direct_absorption_at_589_nm_per_μm": 2.6, "efficiency_of_an_ideal_solar_cell_0.5_μm_thick_by_direct_absorption_percent": 22.1}, "ground_state": {"method": "r²SCAN+rVV10", "program": "dft", "energy_above_hull_meV_per_atom": 11, "magnetic_order": "antiferromagnetic"}, "notes_on_the_results": {"notes": ["Every transition is moved up by 0.94 eV, which makes the least direct gap 1.86 eV, as in HSE06. The band gap in HSE06 is 1.82 eV, and without phonons nothing is absorbed between the two.", "The transition across r²SCAN+rVV10's least direct gap is weak: its Kane energy 2|p|²/m is 0.03 eV, as a mean over polarisations. The first transition at that point whose mean Kane energy is 1 eV or more lies 1.74 eV higher.", "Some polarisation reaches 1 per μm at 1.88 eV, and at 2.12 eV all of them do, a spread of 0.24 eV. The first polarisation lies at 30° from a and the last nearly perpendicular to the ab plane, 58° apart. In between, the strongest absorption falls back to 1.6 per μm, at 2.01 eV.", "Up to 9 eV, the mean ε₂, smoothed by 0.1 eV, has peaks of 4.9 at 2.4 eV, 5.9 at 3.5 eV, 3.5 at 6.0 eV and 5.0 at 7.7 eV.", "Light of 589 nm lies above the direct gap, so the index there is the real part of a complex one, which we haven't tested and which can change fast with the wavelength. The mean index doesn't rise from 656 nm to 486, where it is 2.64 and 2.06, so it has no Abbe number.", "Sunlight (AM1.5G) offers 19.1 mA/cm² above the band gap of 1.82 eV, of which a film 500 nm thick on a mirror, with no reflection at its front, absorbs 15.9. With only the radiative loss of a perfect absorber with that gap, a film's efficiency would be 22.1%. That is as uncertain as the absorption near the edge.", "The remaining notes are on the crystal's structure and ground state.", "In its magnetic order, a distortion strains the crystal by up to 0.2%, which is averaged out in the structure that is given."]}, "run_times": {"this_property": ["HSE06 single point with band energies (16 atoms, 18 k-points, bands at 7 k-points, spin-polarised): 68 s on 16 vCPUs (Intel Xeon).", "r²SCAN+rVV10 single point with independent-particle optics (16 atoms, 108 k-points, 140 bands, k·p interpolation between the k-points, spin-polarised): 1.7 min on 16 vCPUs (Intel Xeon).", "r²SCAN+rVV10 single point with independent-particle optics (16 atoms, 108 k-points, 1 k-point for the optics, 34 empty bands, spin-polarised): 27 s on 16 vCPUs (AMD EPYC).", "Together these used 53 vCPU-minutes."]}}